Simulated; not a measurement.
{"formula": "VMn3Ga2C2", "space_group": "P3m1", "property": "magnetocrystalline anisotropy and orbital moments", "method": {"name": "r²SCAN with spin–orbit coupling, in the projected form, by second variation, summed by tetrahedra", "program": "dft", "known_error": "On 20 ferromagnetic metals in our tests, given their measured structures and orders, it had the measured easy direction for 16 and the anisotropy constant within a factor of two for 10, but another order can reverse its sign. r²SCAN has no unique form for spins that can tilt. On 60 random magnets with small cells, in the DFT code but with smearing, older PAW data and coarser k-meshes, the spin–orbit part in its multicollinear form, which we trust less, differed from the projected form's by a median of 21%, and had the other sign for 6. In the projected form, second variation came within 10% of self-consistent runs for 56 of the 58 of those that had both."}, "notes": ["The anisotropy is for 0 K, and includes the dipolar energy. We haven't tested the orbital moments against measurements.", "The remaining notes are on the crystal's structure and ground state.", "r²SCAN can give a metal moments that are too large, or that the real one lacks, and can choose the wrong order."], "caution": "The crystal's structure or ground state is in some doubt; see the notes after the results.", "structure": {"cell": {"a": 2.91, "c": 12.57}, "sites": [["V", "1a", 0, 0, 0], ["Mn", "1a", 0, 0, 0.3311], ["Mn", "1b", "1/3", "2/3", 0.4995], ["Mn", "1b", "1/3", "2/3", 0.827], ["Ga", "1a", 0, 0, 0.6636], ["Ga", "1b", "1/3", "2/3", 0.1658], ["C", "1c", "2/3", "1/3", 0.4154], ["C", "1c", "2/3", "1/3", 0.9133]], "relaxed_in": "r²SCAN", "starting_structure": "a calculated one from the Open Quantum Materials Database"}, "values": {"anisotropy_constant_MJ_per_m3": 0.31, "anisotropy_energy_meV_per_magnetic_atom": 0.06, "easy_axis": "c", "direction_is_clear_of_the_k_point_error": true, "orbital_moments_μB": {"spins along c": {"V": 0.013, "Mn1": 0.023, "Mn2": 0.022, "Mn3": 0.016}, "spins along a": {"V": 0.01, "Mn1": 0.02, "Mn2": 0.021, "Mn3": 0.017}}}, "ground_state": {"method": "r²SCAN", "program": "dft", "energy_above_hull_meV_per_atom": 26, "magnetic_order": "antiferromagnetic", "kind_of_order_is_decided_in_this_method": false}, "notes_on_the_results": {"notes": ["In the calculated order, spins are parallel out to 3.97 Å, and opposed in all of the Mn2–Mn3 pairs at 4.12 Å and in none of the Mn1–Mn2 pairs at 4.92 Å. An element's sites are numbered as they come in the structure. The real crystal's pattern can be another.", "Spin–orbit coupling is added to the collinear state by second variation. In r²SCAN the spin moments within atomic spheres are V ±0.22, Mn1 ±2.43, Mn2 ±2.43, Mn3 ±2.57, Ga2 ±0.06, C1 ±0.28, C2 ±0.13 μB.", "The easy axis is c. Spins at right angles to it, along a, cost 0.060 meV per magnetic atom more, so K = 0.311 MJ/m³, to within about 0.068 from the k-points and how they are summed.", "In meV per magnetic atom, the energy along a less that along c is made of +0.155 from spin–orbit coupling in second variation with smearing, +0.026 from removing the smearing and −0.122 from the dipolar fields between the atoms (without a sample's shape). Half the change in each element's spin–orbit energy is V −0.002, Mn +0.140, Ga +0.015, C +0.000. That splits what two elements cause together equally between them, and would add up to the first part if second order were exact.", "Orbital moments are means over a site's atoms, projected on orthogonalised (Löwdin) atomic orbitals, in second variation, and positive where parallel to the atom's spin.", "The dipolar part is summed over the spin density of the run without spin–orbit coupling. It leaves out each atom's field on itself, taking an atom to be all the points that lie nearest to it. With touching spheres as the atoms, it would be −0.118 meV per magnetic atom, in place of −0.122.", "In its projected form, r²SCAN sees the spin density only along the direction that is being tested, so a tilt of the spins away from that direction has no exchange field.", "The finest k-mesh has 9,126 points. The directions' energies are summed on it by tetrahedra, which have no smearing but converge more slowly with the k-mesh. The density, the spin and orbital moments and the elements' shares have a Gaussian smearing of 0.1 eV. The PAW data and the cutoff, of 528 eV, are the defaults of the DFT code.", "The remaining notes are on the crystal's structure and ground state.", "The magnetic order is undecided, since the lowest states are too close to rank with confidence."]}, "run_times": {"this_property": ["r²SCAN single point (16 atoms, 338 k-points, spin-polarised): 46 s on 8 vCPUs (Intel Xeon).", "NumPy and SciPy, dipolar sum over the spin density: 9 s on 8 vCPUs (Intel Xeon).", "r²SCAN single point with force-theorem magnetic anisotropy, continued from the converged state, 3 runs (16 atoms, 338 k-points, spin-polarised): from 2.0 min to 18 min (9,126-point k-mesh for the non-self-consistent bands) on 8 vCPUs (Intel Xeon), summing to 27 min.", "Together these used 3.7 vCPU-hours."]}}